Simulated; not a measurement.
{"material": "amorphous Si₂₃Ge₁₁Te₆₆", "family": "selector and phase-change alloys", "design": {"base": "Te", "second": "Ge", "second_percent": 11, "third": "Si", "third_percent": 23, "fourth": null, "fourth_percent": 0}, "nominal_atomic_percent": {"Ge": 11.0, "Si": 23.0, "Te": 66.0}, "method": "One cell of this glass, which learned potentials quenched from the melt and DFT then relaxed. One cell's values scatter about the glass's. The melts were cooled under a load, which was chosen to bring six trial glasses near their measured densities. So fast a quench leaves more disorder than a real glass has, and the composition may really crystallise or unmix. VASP then calculated the cells in r²SCAN+rVV10 at one k-point, without spin. A cell counts as relaxed if no force is over 0.15 eV/Å. A learned potential proposes how the ions follow a strain or a field, and directions in which it slides are pinned. That can leave one cell's modulus a fifth too high. The moduli are Voigt's averages, an upper bound. Neighbours are counted within 0.4 Å of the sum of their covalent radii but not across four-membered rings, and their means are over the atoms. The mean bond length averages each kind of bond's median. The formation energy is from the elements' crystals and molecules, whose runs had their own cutoff and k-meshes, with no correction. The electrons' responses are plain r²SCAN's. The spectrum is of independent electrons on a finer mesh, with the empty bands raised by HSE06's shift. Tauc's line is fitted where α is 100,000 to 400,000 per cm. The index is at 1550 nm, from that spectrum alone. The index leaves out the defects' absorption, below the Tauc gap or under 0.25 eV in r²SCAN. A nearly gapless cell's index can be a fifth from the others'.", "check_against_measurements": {"summary": "Against measurements on chalcogenide films and glasses, this method's mean error, and its root-mean-square error in a change, were: density 3% low and 4% (32 cases, and 1 with no value); Young's modulus 14% low and 20% (32 cases); index 7% high and 11% (18 cases); dielectric constant κ 4% high and 24% (8 cases, and 2 with no value); Tauc gap 22% low and 29% (27 cases). Over amorphous materials of all sorts, they were 1% high and 2% for 50 bond lengths, and 1% high and 13% for 53 coordination numbers. Between like materials the Tauc gap did no better than predicting no change. There were too few cases to judge dielectric constant κ. No formation energy or thermal conductivity was compared.", "properties": {"density": {"bar": "met", "least_change_taken_as_resolved": "10%"}, "Young's modulus": {"bar": "missed, with an error in a change of 20%, against a bar of 13% and 44% for predicting no change", "least_change_taken_as_resolved": "22%"}, "refractive index": {"bar": "missed, with an error in a change of 11%, against a bar of 3.5% and 22% for predicting no change", "least_change_taken_as_resolved": "13%"}, "mean bond length": {"bar": "missed, with an error in a change of 2.7% among films, against a bar of 2% and 22% for predicting no change", "least_change_taken_as_resolved": "4%"}, "mean coordination number": {"bar": "missed, with an error in a change of 13% (15% among films), against a bar of 10% and 69% for predicting no change", "least_change_taken_as_resolved": "17%"}}, "failed": {"Tauc gap, between like materials": "an error in a change of 29%, against a bar of 9% and 24% for predicting no change"}}, "atoms_in_the_cell": {"Ge": 11, "Si": 23, "Te": 66}, "density_g_per_cm3": 4.641, "youngs_modulus_gpa": 16.69, "mean_coordination": 2.66, "mean_bond_length_angstrom": 2.57, "formation_energy_ev_per_atom": 0.033, "bulk_modulus_gpa": 14.491, "shear_modulus_gpa": 6.38, "failures": [], "structure_from_the_learned_potential": {"cubic_cell_side_angstrom": 15.211, "positions_angstrom": {"Ge": [[8.188, 0.471, 0.763], [9.784, 11.625, 1.907], [12.42, 3.687, 5.85], [6.835, 2.977, 10.465], [6.255, 13.457, 2.427], [10.348, 9.304, 0.969], [3.555, 9.199, 5.121], [8.29, 14.654, 12.056], [14.68, 7.163, 5.095], [7.183, 7.653, 14.492], [8.731, 4.433, 5.096]], "Si": [[4.059, 1.099, 10.019], [2.704, 13.653, 2.844], [0.862, 3.03, 6.0], [15.136, 10.732, 3.827], [13.2, 10.811, 2.465], [9.999, 8.226, 11.71], [6.986, 14.213, 8.621], [4.09, 6.227, 13.044], [3.81, 1.229, 1.99], [8.523, 11.794, 6.102], [12.102, 8.933, 14.558], [1.111, 5.186, 13.509], [13.383, 3.048, 14.643], [6.816, 10.253, 6.812], [0.342, 0.369, 8.624], [4.156, 9.907, 13.445], [1.057, 6.429, 6.764], [6.764, 7.936, 6.112], [11.299, 0.948, 13.496], [14.015, 11.915, 9.821], [12.485, 6.615, 14.107], [1.606, 12.092, 12.238], [14.238, 3.588, 7.402]], "Te": [[4.898, 2.958, 8.578], [14.483, 13.107, 12.033], [9.19, 1.068, 3.099], [0.411, 7.039, 2.672], [8.147, 12.334, 9.82], [8.124, 5.926, 9.441], [14.765, 5.723, 8.665], [11.976, 9.704, 12.151], [1.727, 0.079, 1.192], [1.593, 1.015, 10.722], [14.903, 13.241, 7.884], [0.061, 9.739, 10.009], [7.518, 14.134, 6.14], [2.69, 4.748, 5.958], [4.739, 11.414, 5.864], [11.044, 11.774, 6.511], [3.254, 13.799, 13.08], [2.542, 6.656, 14.997], [7.992, 10.989, 3.713], [12.677, 5.056, 0.853], [5.311, 1.487, 12.142], [8.096, 9.458, 12.861], [11.835, 12.91, 2.945], [5.252, 9.022, 0.348], [2.716, 4.664, 11.638], [8.33, 13.068, 0.216], [12.623, 0.858, 0.434], [11.751, 8.884, 3.119], [10.317, 6.022, 12.897], [9.639, 3.774, 2.662], [14.369, 6.379, 12.418], [12.343, 6.016, 4.743], [8.934, 1.902, 13.89], [1.923, 9.396, 2.85], [5.561, 0.217, 0.415], [2.409, 11.182, 10.028], [10.96, 14.06, 12.227], [4.487, 14.058, 8.934], [0.675, 2.963, 14.615], [4.295, 8.234, 11.569], [6.518, 10.025, 9.313], [4.296, 15.193, 4.155], [13.385, 1.664, 8.74], [6.321, 4.023, 2.269], [12.451, 2.857, 12.316], [13.021, 1.767, 4.195], [0.887, 12.965, 4.499], [6.296, 3.564, 5.065], [11.544, 11.376, 9.325], [9.969, 7.968, 9.2], [5.31, 12.024, 12.641], [10.091, 3.045, 6.824], [2.51, 8.404, 7.398], [14.261, 9.648, 5.899], [0.118, 3.14, 3.606], [3.554, 3.696, 1.938], [5.263, 7.519, 4.146], [9.047, 7.054, 5.501], [8.428, 0.835, 9.639], [5.779, 6.97, 8.299], [1.72, 10.236, 13.97], [13.714, 10.743, 0.012], [4.121, 11.914, 1.763], [6.374, 5.296, 13.699], [1.822, 0.817, 6.633], [8.644, 7.404, 1.437]]}}, "structure_relaxed_by_dft": {"cubic_cell_side_angstrom": 15.227, "positions_angstrom": {"Ge": [[8.196, 0.448, 0.76], [9.692, 11.519, 1.996], [12.364, 3.934, 6.008], [7.029, 3.052, 10.65], [6.185, 13.454, 2.417], [10.27, 9.287, 0.936], [3.16, 9.281, 5.493], [8.233, 14.601, 11.943], [14.958, 7.121, 5.509], [7.159, 7.706, 14.449], [8.614, 4.437, 5.061]], "Si": [[4.185, 1.31, 9.867], [2.61, 13.584, 2.842], [0.751, 3.021, 5.903], [15.169, 10.53, 3.749], [13.151, 10.591, 2.555], [10.126, 8.331, 11.713], [7.084, 14.294, 8.505], [4.091, 6.292, 13.088], [3.842, 1.185, 2.05], [8.605, 11.734, 6.109], [12.089, 9.048, 14.582], [1.117, 5.202, 13.496], [13.351, 3.048, 14.528], [6.882, 10.243, 6.904], [0.39, 0.238, 8.387], [4.083, 10.045, 13.562], [1.291, 6.275, 7.185], [6.702, 7.979, 6.103], [11.221, 0.897, 13.455], [14.065, 11.908, 9.74], [12.556, 6.739, 14.158], [1.596, 12.162, 12.159], [14.217, 3.436, 7.454]], "Te": [[5.197, 3.282, 8.658], [14.505, 13.202, 11.917], [9.231, 1.139, 3.064], [0.416, 6.806, 2.984], [8.128, 12.398, 9.794], [8.522, 5.938, 9.335], [14.981, 5.298, 8.961], [12.059, 9.858, 12.19], [1.694, 0.12, 1.298], [1.648, 1.282, 10.326], [15.108, 13.064, 7.76], [0.085, 9.721, 9.972], [7.74, 14.134, 6.073], [2.713, 4.554, 6.077], [4.787, 11.388, 6.157], [11.167, 11.66, 6.422], [3.217, 13.935, 12.891], [2.55, 6.582, 15.073], [7.873, 10.917, 3.748], [12.658, 5.022, 0.765], [5.303, 1.555, 12.097], [8.169, 9.514, 12.852], [11.728, 12.626, 3.22], [5.241, 9.051, 0.378], [2.726, 4.794, 11.586], [8.392, 13.05, 0.254], [12.628, 0.851, 0.333], [11.824, 8.512, 2.903], [10.411, 6.136, 12.901], [9.502, 3.883, 2.615], [14.447, 6.532, 12.485], [12.402, 6.508, 5.78], [8.882, 1.879, 13.885], [1.687, 9.243, 2.499], [5.58, 0.208, 0.401], [2.417, 11.162, 9.994], [10.902, 13.983, 12.28], [4.562, 14.336, 8.679], [0.619, 2.887, 14.365], [4.265, 8.362, 11.697], [6.68, 9.839, 9.389], [4.327, 15.022, 4.162], [13.362, 1.355, 8.541], [6.274, 4.044, 2.186], [12.36, 2.785, 12.215], [12.773, 2.292, 4.022], [0.469, 12.98, 4.044], [6.202, 3.494, 4.977], [11.564, 11.541, 9.319], [10.232, 8.069, 9.202], [5.265, 12.11, 12.632], [10.028, 3.029, 6.75], [2.859, 8.002, 8.034], [14.765, 9.675, 6.079], [15.207, 3.453, 3.537], [3.51, 3.634, 1.952], [4.999, 7.633, 4.366], [8.948, 7.036, 5.322], [8.515, 0.863, 9.619], [6.007, 6.993, 8.432], [1.628, 10.44, 14.021], [13.535, 10.967, 0.101], [4.07, 11.85, 1.849], [6.375, 5.328, 13.637], [1.525, 0.667, 6.185], [8.537, 7.409, 1.417]]}}, "run_times": ["melt and quench on a learned NEP in LAMMPS, and an anneal on PET-MAD-S 1.6, 6 runs (100 atoms): 646 to 734 s each on 4 vCPUs (Intel Xeon).", "r²SCAN+rVV10 relaxation in VASP, 6 runs (100 atoms): 830 to 2,381 s each on 16 vCPUs (AMD EPYC, Intel Xeon).", "r²SCAN response to a field in VASP, 3 runs (100 atoms): 3,141 to 4,273 s each on 16 vCPUs (AMD EPYC).", "r²SCAN+rVV10 force constants in VASP, 3 runs (100 atoms): 737 to 939 s each on 16 vCPUs (AMD EPYC).", "r²SCAN+rVV10 elastic constants in VASP, 6 runs (100 atoms): 828 to 2,064 s each on 16 vCPUs (AMD EPYC, Intel Xeon).", "HSE06 levels in VASP, 4 runs (100 atoms): 173 to 218 s each on 16 vCPUs (AMD EPYC, Intel Xeon).", "r²SCAN optical spectrum in VASP, 4 runs (100 atoms): 732 to 1,085 s each on 16 vCPUs (AMD EPYC).", "r²SCAN response to a field in VASP, with no result: 398 s on 16 vCPUs (AMD EPYC)."]}